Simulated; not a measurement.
{"formula": "Li8HgGa2", "space_group": "R-3m", "property": "orbital make-up of the electronic states", "method": {"name": "r²SCAN, with Löwdin's projections of the states", "program": "our DFT code", "known_error": "In our tests on 61 crystals, our DFT code and VASP agreed within 0.05 eV on a centre and 1 point on a share nine times in ten, but another choice of orbitals often changes a share by 10 to 60% of itself, and typically moves a centre by 0.1 eV, or by 0.3 for an early metal's d and 0.7 for a metal's p."}, "notes": ["Our DFT code projects the states on free atoms' orbitals, made orthogonal by Löwdin's method, and our own script averages over energy, so counts and shares are approximate.", "A shell's centre is the mean energy of the middle 80% of its filled states, over all its element's atoms, and its marks are the means around their 10% and 90% points. Its count includes its share of the bonds, so a formally empty shell has one too.", "Energies are from the Fermi level, and states are counted down to −17 eV. A shell may have gaps between its marks, so its centre is a mean and needn't be a level. Weight in a distant band can pull a mark far out, and the centre too.", "Densities of states are of both spins, and are converged to about 5%, except beside narrow peaks and in dips. Those at the Fermi level are averaged over about 0.1 eV, so beside a steep edge they take in its tail.", "These states are calculated without spin–orbit coupling, which would split Hg 5d."], "caution": "Some of these results are doubtful; see the notes after them.", "values": {"filled_shells": {"Hg 5d": {"electrons_per_atom": 10.0, "centre_eV": -7.6, "lower_mark_eV": -7.7, "upper_mark_eV": -7.5}, "Ga 4s": {"electrons_per_atom": 1.4, "centre_eV": -5.93, "lower_mark_eV": -7.6, "upper_mark_eV": -2.6}, "Ga 4p": {"electrons_per_atom": 3.0, "centre_eV": -1.56, "lower_mark_eV": -4.0, "upper_mark_eV": -0.4}}, "states_at_the_fermi_level_per_eV_per_atom": 0.35, "mean_states_per_eV_per_atom_in_ranges_from_the_fermi_level": {"−1.5 to 0 eV": 0.36, "−0.3 to 0 eV": 0.34, "0 to 0.3 eV": 0.32, "0 to 1.5 eV": 0.26}, "shares_at_the_fermi_level_percent": {"Ga 4p": 41, "Ga 4s": 3, "the rest": 55}, "states_at_the_fermi_level_per_eV_per_atom_of_its_element": {"Hg 5d": 0.008, "Ga 4s": 0.064, "Ga 4p": 0.79}}, "structure": {"cell": {"a": 4.523, "c": 30.187}, "sites": [["Li", "6c", 0, 0, 0.0923], ["Li", "6c", 0, 0, 0.1785], ["Li", "6c", 0, 0, 0.2678], ["Li", "6c", 0, 0, 0.3659], ["Hg", "3a", 0, 0, 0], ["Ga", "6c", 0, 0, 0.4577]], "relaxed_in": "r²SCAN", "starting_structure": "a calculated one from the Open Quantum Materials Database"}, "ground_state": {"method": "r²SCAN", "program": "our DFT code", "energy_above_hull_meV_per_atom": 10, "magnetic_order": "none"}, "notes_on_the_results": {"notes": ["Within 1.5 eV of the Fermi level the density of states, per eV and atom and averaged over about 0.1 eV, is highest (0.42) at −1.00 eV. It stays above half of that from −2.38 to +1.13 eV, which reaches beyond those 1.5 eV. Within 1.5 eV of the Fermi level it is lowest (0.14) at the upper end of that range.", "The rest of the states lies in shells that aren't named, such as most elements' outer s, or in no orbital, as between the atoms. At the Fermi level it is so large that the named shells are a poor description. Most metals' empty p shells aren't projected on, so their neighbours' counts and shares take in part of that weight."]}, "run_times": {"this_property": ["Our DFT code, r²SCAN single point with density of states (11 atoms, 9×9×9 k-mesh, 17×17×17 k-mesh for the density of states): 33 s on 16 vCPUs (Intel Xeon)."]}}